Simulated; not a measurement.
{"formula": "BaCO3", "space_group": "Pnma", "property": "relaxed structure and ground state", "method": {"name": "r²SCANh", "program": "dft", "in_general": "The crystal is relaxed with density functional theory in a plane-wave PAW code, using r²SCANh, a hybrid of r²SCAN with a tenth of exact exchange, with spin. DFT starts from a learned potential's guess (PET-MAD or PET-OMat) where that lies near the starting structure, and from the starting structure too where the guess goes far. A few collinear magnetic orders are tried wherever a moment survives, and the relaxation keeps the starting symmetry unless such an order lowers it. All this is at 0 K, for perfectly ordered crystals, without zero-point energy, spin–orbit coupling, a Hubbard U or long-range dispersion forces. Here r²SCAN relaxes each crystal first and searches its magnetic orders. r²SCANh then relaxes it again on a coarser k-mesh, and its energy is corrected to the usual mesh by the change that r²SCAN shows between the two. That leaves an error of about 2 meV per atom in an insulator, and up to 20 in a metal. Where both functionals give a crystal no moments and a gap of over 0.15 eV, and r²SCAN shows that the coarser mesh displaces its structure, that is corrected in the same way."}, "values": {"volume_Å3_per_atom": 15.21, "density_g_per_cm3": 4.31, "formation_energy_eV_per_atom": -2.466, "band_gap_eV": 5.95, "least_direct_gap_eV": 5.95, "magnetic_order": "none"}, "structure": {"cell": {"a": 6.404, "b": 5.321, "c": 8.927}, "sites": [["Ba", "4c", 0.2457, 0.25, 0.0838], ["C", "4c", 0.082, 0.25, 0.744], ["O", "4c", 0.0888, 0.25, 0.6002], ["O", "8d", 0.0822, 0.0409, 0.8161]], "relaxed_in": "r²SCANh", "starting_structure": "a measured one from the Crystallography Open Database", "before_relaxation": {"space_group": "Pnma", "cell": {"a": 6.434, "b": 5.315, "c": 8.904}, "sites": [["Ba", "4c", 0.2456, 0.25, 0.0836], ["C", "4c", 0.0783, 0.25, 0.7444], ["O", "4c", 0.0894, 0.25, 0.5989], ["O", "8d", 0.082, 0.0399, 0.8168]]}}, "measured": ["Measured at an unlisted temperature: a = 6.434 Å, b = 5.315 Å and c = 8.904 Å (Antao and Hassan, The Canadian Mineralogist, 2009; COD 9013804). The relaxed volume is 0.1% smaller. In the measured cell, the relaxed fractional coordinates put every atom within 0.03 Å of its measured place."], "notes_on_the_results": {"notes": ["Relaxed BaCO₃: space group Pnma, 20 atoms in the primitive cell, 15.21 Å³ per atom, 4.31 g/cm³", "Neighbours: Ba has 9 O at 2.74 to 2.87 Å. C has 3 O (1 at 1.28 and 2 at 1.29 Å). O1 has 1 C at 1.28 Å and 3 Ba (1 at 2.74 and 2 at 2.87 Å). O2 has 1 C at 1.29 Å and 3 Ba (1 at 2.76, 1 at 2.81 and 1 at 2.84 Å). The shortest Ba–C distance is 3.21 Å.", "Formation energy: −2.466 eV per atom, from bcc Ba (space group Im-3m), graphite (space group P6_3/mmc) and O₂ molecules.", "Magnetism: no moments.", "r²SCAN had relaxed the crystal to 15.26 Å³ per atom.", "Band gap (r²SCANh): 5.95 eV, direct, at Γ. On this structure r²SCAN's gap is 5.01 eV, and direct."]}, "run_times": {"this_calculation": ["r²SCAN single point, 4 runs (20 atoms): from 4 s (12 k-points) to 17 s (120 k-points) on 4 vCPUs (AMD EPYC), summing to 44 s.", "r²SCAN relaxation (20 atoms, 36 k-points, 6 steps): 8 s on 16 vCPUs (AMD EPYC).", "r²SCANh relaxation (20 atoms, 12 k-points, 5 steps): 25 s on 16 vCPUs (AMD EPYC).", "r²SCAN single point with band energies (20 atoms, 36 k-points, bands at 72 k-points): 6 s on 16 vCPUs (AMD EPYC).", "r²SCAN single point with band energies (20 atoms, 36 k-points, bands at 4 k-points): 5 s on 4 vCPUs (AMD EPYC).", "r²SCANh single point (20 atoms, 24 k-points): 14 s on 16 vCPUs (Intel Xeon).", "Together these used 17 vCPU-minutes."]}}